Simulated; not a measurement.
{"material": "amorphous Si₆₄Na₂₇P₉ oxide", "family": "silicate glasses and oxynitrides", "design": {"base": "Si", "second": "Na", "second_percent": 27, "third": "P", "third_percent": 9, "fourth": null, "fourth_percent": 0, "nitrogen": 0}, "nominal_atomic_percent": {"Na": 10.23, "O": 62.12, "P": 3.41, "Si": 24.24}, "method": "One cell of this glass, which learned potentials quenched from the melt and DFT then relaxed. One cell's values scatter about the glass's. Springs kept the hot anions from pairing. So fast a quench leaves more disorder than a real glass has, and the composition may really crystallise or unmix. VASP then calculated the cells in r²SCAN+rVV10 at one k-point, without spin. A cell counts as relaxed if no force is over 0.15 eV/Å. A learned potential proposes how the ions follow a strain or a field, and directions in which it slides are pinned. That can leave one cell's modulus a fifth too high. The moduli are Voigt's averages, an upper bound. Neighbours are counted within 1.32 times the cation's usual distance to its three nearest anions, and their means are over the cations. The mean bond length averages each kind of bond's median. The formation energy is from the elements' crystals and molecules, whose runs had their own cutoff and k-meshes, with no correction. The electrons' responses are plain r²SCAN's. The spectrum is of independent electrons on a finer mesh, with the empty bands raised by HSE06's shift. Tauc's line is fitted where α is 30,000 to 200,000 per cm, and no gap is given where it ends well below the cells' lowest transitions. The index is at 633 nm, from ε∞ in a finite field, with that spectrum's dispersion.", "check_against_measurements": {"summary": "Against measurements on dense films and bulk glasses of oxides and oxynitrides, this method's mean error, and its root-mean-square error in a change, were: density 1% low and 5% (45 cases); Young's modulus 18% low and 21% (29 cases); index 1% high and 3% (34 cases); dielectric constant κ 3% low and 37% (76 cases); Tauc gap 13% low and 23% (31 cases, and 1 with no value). Over amorphous materials of all sorts, they were 1% high and 2% for 50 bond lengths, and 1% high and 13% for 53 coordination numbers. No formation energy or thermal conductivity was compared.", "properties": {"density": {"bar": "met", "least_change_taken_as_resolved": "12%"}, "Young's modulus": {"bar": "missed, with an error in a change of 21% (23% among films), against a bar of 11% and 64% for predicting no change", "least_change_taken_as_resolved": "26%"}, "refractive index": {"bar": "missed, with an error in a change of 4.1% among films, against a bar of 3.5% and 19% for predicting no change", "least_change_taken_as_resolved": "7%"}, "dielectric constant κ": {"bar": "missed, with an error in a change of 37% (45% among films), against a bar of 15% and 90% for predicting no change", "least_change_taken_as_resolved": "57%"}, "Tauc gap": {"bar": "missed, with an error in a change of 23%, against a bar of 9% and 39% for predicting no change", "least_change_taken_as_resolved": "26%"}, "mean bond length": {"bar": "missed, with an error in a change of 2.7% among films, against a bar of 2% and 22% for predicting no change", "least_change_taken_as_resolved": "4%"}, "mean coordination number": {"bar": "missed, with an error in a change of 13% (15% among films), against a bar of 10% and 69% for predicting no change", "least_change_taken_as_resolved": "17%"}}}, "atoms_in_the_cell": {"Na": 9, "O": 60, "P": 3, "Si": 24}, "density_g_per_cm3": 2.359, "youngs_modulus_gpa": 49.939, "mean_coordination": 4.278, "mean_bond_length_angstrom": 1.863, "formation_energy_ev_per_atom": -2.812, "bulk_modulus_gpa": 32.97, "shear_modulus_gpa": 20.015, "failures": [], "structure_from_the_learned_potential": {"cubic_cell_side_angstrom": 11.112, "positions_angstrom": {"Na": [[1.488, 0.968, 8.064], [3.125, 3.594, 5.868], [6.194, 2.436, 6.251], [8.774, 5.828, 6.592], [2.312, 2.531, 10.908], [0.891, 10.914, 5.095], [5.712, 3.302, 1.062], [10.961, 3.1, 5.664], [4.389, 2.405, 8.832]], "O": [[10.784, 8.685, 1.595], [5.232, 10.427, 10.681], [2.113, 7.683, 1.757], [1.76, 2.017, 4.559], [6.532, 6.326, 7.176], [9.151, 2.371, 1.39], [4.631, 8.389, 3.153], [2.116, 1.279, 1.894], [6.601, 0.447, 1.334], [1.8, 5.689, 4.586], [1.525, 4.748, 7.28], [0.962, 2.865, 9.196], [5.586, 10.598, 7.301], [9.198, 8.825, 10.564], [1.867, 7.621, 7.685], [7.53, 9.15, 8.447], [3.973, 1.428, 6.58], [1.85, 5.222, 1.089], [0.65, 7.932, 4.012], [4.034, 3.924, 10.694], [4.368, 7.868, 6.988], [3.953, 6.539, 0.197], [8.143, 10.816, 6.52], [8.307, 9.573, 1.778], [2.725, 10.184, 0.437], [9.634, 10.695, 8.682], [9.022, 3.181, 10.099], [8.751, 7.034, 1.373], [6.702, 8.596, 6.001], [7.711, 4.094, 5.53], [2.891, 10.068, 7.053], [11.063, 5.9, 2.876], [6.352, 6.525, 2.297], [7.653, 10.938, 10.344], [10.417, 4.608, 0.713], [5.734, 5.611, 9.556], [10.499, 6.183, 5.33], [8.502, 1.874, 7.845], [3.177, 0.645, 9.525], [5.411, 6.583, 4.836], [4.322, 10.299, 5.029], [0.767, 3.403, 2.491], [10.11, 3.993, 7.806], [3.267, 5.872, 8.924], [1.614, 9.996, 2.826], [7.804, 4.649, 0.898], [4.125, 10.871, 2.524], [6.788, 3.275, 3.276], [0.586, 5.683, 9.23], [9.256, 3.037, 3.93], [3.501, 9.023, 9.315], [3.88, 5.935, 2.718], [7.616, 4.354, 8.285], [5.111, 4.025, 7.415], [8.339, 5.283, 3.39], [6.45, 10.187, 3.55], [10.661, 0.856, 6.583], [10.893, 1.142, 3.076], [6.016, 1.743, 10.416], [8.406, 0.648, 3.237]], "P": [[7.888, 3.91, 4.066], [6.325, 0.389, 10.905], [0.491, 6.339, 4.35]], "Si": [[6.13, 5.01, 8.089], [8.538, 9.845, 9.506], [7.465, 10.741, 2.462], [3.164, 8.618, 7.78], [6.98, 9.807, 7.043], [5.088, 6.842, 3.276], [8.792, 3.316, 8.513], [4.866, 9.919, 3.591], [0.49, 4.175, 8.503], [1.213, 1.984, 3.098], [9.445, 1.803, 2.869], [2.648, 10.852, 1.888], [2.959, 6.348, 1.437], [0.475, 4.808, 1.804], [4.229, 5.393, 10.155], [4.179, 10.995, 6.5], [1.848, 6.088, 8.24], [9.097, 3.713, 0.483], [5.698, 7.331, 6.25], [9.281, 8.516, 1.049], [7.793, 5.896, 1.972], [0.987, 8.516, 2.525], [3.605, 10.407, 10.182], [9.328, 0.526, 7.344]]}}, "structure_relaxed_by_dft": {"cubic_cell_side_angstrom": 11.082, "positions_angstrom": {"Na": [[1.465, 0.95, 8.058], [3.108, 3.616, 5.84], [6.088, 2.517, 6.082], [8.774, 5.837, 6.639], [2.311, 2.48, 10.868], [0.942, 10.923, 5.1], [5.688, 3.278, 1.089], [10.968, 3.152, 5.643], [4.412, 2.389, 8.794]], "O": [[10.76, 8.658, 1.603], [5.226, 10.401, 10.661], [2.123, 7.676, 1.766], [1.777, 2.029, 4.548], [6.521, 6.323, 7.168], [9.122, 2.351, 1.397], [4.596, 8.35, 3.162], [2.13, 1.29, 1.879], [6.6, 0.451, 1.334], [1.788, 5.655, 4.59], [1.519, 4.718, 7.275], [0.93, 2.839, 9.194], [5.563, 10.553, 7.283], [9.198, 8.795, 10.522], [1.841, 7.598, 7.656], [7.517, 9.116, 8.411], [3.963, 1.442, 6.556], [1.822, 5.235, 1.054], [0.667, 7.903, 4.022], [4.015, 3.913, 10.686], [4.339, 7.835, 6.949], [3.957, 6.539, 0.203], [8.128, 10.775, 6.475], [8.29, 9.541, 1.765], [2.712, 10.155, 0.426], [9.616, 10.678, 8.643], [8.992, 3.142, 10.067], [8.723, 7.004, 1.356], [6.676, 8.571, 5.958], [7.742, 4.121, 5.546], [2.867, 10.046, 7.026], [11.036, 5.89, 2.877], [6.324, 6.495, 2.293], [7.637, 10.903, 10.312], [10.363, 4.598, 0.712], [5.716, 5.601, 9.536], [10.469, 6.158, 5.329], [8.461, 1.859, 7.805], [3.184, 0.648, 9.487], [5.391, 6.529, 4.826], [4.293, 10.278, 5.012], [0.769, 3.405, 2.479], [10.069, 3.982, 7.781], [3.246, 5.875, 8.919], [1.616, 9.982, 2.833], [7.753, 4.612, 0.89], [4.126, 10.839, 2.504], [6.771, 3.257, 3.345], [0.565, 5.665, 9.216], [9.251, 3.031, 3.937], [3.5, 8.993, 9.279], [3.854, 5.888, 2.711], [7.586, 4.341, 8.277], [5.073, 4.043, 7.38], [8.328, 5.257, 3.368], [6.435, 10.137, 3.543], [10.639, 0.881, 6.542], [10.884, 1.139, 3.065], [6.008, 1.744, 10.391], [8.393, 0.635, 3.255]], "P": [[7.894, 3.908, 4.086], [6.32, 0.391, 10.879], [0.488, 6.318, 4.35]], "Si": [[6.111, 5.005, 8.068], [8.526, 9.818, 9.469], [7.454, 10.703, 2.464], [3.145, 8.592, 7.747], [6.964, 9.775, 7.009], [5.059, 6.803, 3.27], [8.753, 3.292, 8.482], [4.85, 9.883, 3.582], [0.473, 4.153, 8.492], [1.228, 1.991, 3.084], [9.428, 1.791, 2.878], [2.646, 10.826, 1.876], [2.948, 6.334, 1.429], [0.463, 4.804, 1.789], [4.217, 5.382, 10.139], [4.164, 10.974, 6.484], [1.829, 6.068, 8.226], [9.054, 3.684, 0.478], [5.68, 7.303, 6.224], [9.263, 8.484, 1.038], [7.764, 5.869, 1.956], [0.99, 8.499, 2.533], [3.608, 10.376, 10.149], [9.305, 0.529, 7.297]]}}, "run_times": ["melt and quench on the learned potential PET-MAD-S 1.6 (with VASP's single points, to correct its pressure), 6 runs (96 to 102 atoms): 7,383 to 9,836 s each on 4 vCPUs (AMD EPYC).", "r²SCAN+rVV10 relaxation in VASP, 6 runs (96 to 102 atoms): 578 to 1,859 s each on 16 vCPUs (AMD EPYC, Intel Xeon).", "r²SCAN response to a field in VASP, 4 runs (101 to 102 atoms): 888 to 1,616 s each on 16 vCPUs (AMD EPYC, Intel Xeon).", "r²SCAN+rVV10 force constants in VASP, 4 runs (101 to 102 atoms): 886 to 1,387 s each on 16 vCPUs (AMD EPYC, Intel Xeon).", "r²SCAN+rVV10 elastic constants in VASP, 6 runs (96 to 102 atoms): 1,372 to 2,211 s each on 16 vCPUs (AMD EPYC, Intel Xeon).", "HSE06 levels in VASP, 4 runs (101 to 102 atoms): 138 to 201 s each on 16 vCPUs (AMD EPYC, Intel Xeon).", "r²SCAN optical spectrum in VASP, 4 runs (101 to 102 atoms): 344 to 615 s each on 16 vCPUs (Intel Xeon).", "r²SCAN response to a field in VASP (again, by damped steps, as the Born charges had missed their sum rule), 2 runs (101 to 102 atoms): 1,232 to 1,292 s each on 16 vCPUs (Intel Xeon)."]}